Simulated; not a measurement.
{"formula": "SrCaNF", "space_group": "R3m", "property": "point defect", "of": {"defect": "Nd on Ca's site"}, "method": {"name": "r²SCAN supercell at one k-point, searched from several starting structures in PBEsol, corrected for its size, and set against HSE06's band edges, with the 4f electrons of Nd held in the core, as many as Nd³⁺ has", "program": "VASP 6.6.1, with our DFT code for the band edges and the permittivity, and pydefect 0.10.1 for the correction", "known_error": "This sort of defect wasn't checked systematically, but donors' levels deeper than 0.1 eV were 0.4 eV from measured ones on average, and anion vacancies' 0.6 eV; any level at which the 4f shell of Nd gains or loses an electron is missing, and so is any charge that needs one; formation energies were 0.5 eV off for Schottky and Frenkel pairs, nearly all in halides, and a like calculation of neutral oxygen vacancies was 0.8 eV off."}, "notes": ["Charges from +1 to −3 were calculated, in a supercell of 48 atoms whose images lie 9.6 Å apart. There, at one mean-value k-point, away from Γ, VASP relaxed 20 defect structures with PBEsol, and then, with r²SCAN, the best at each charge that the defect held. A relaxation stops, often at its first step in the second functional, once it is predicted to gain under 4 meV more in the first or 8 meV in the second, and that gain is counted. One that runs out of steps may have up to 50 meV left. The size correction (after Kumagai and Oba) uses a static permittivity of 12 to 22 by axis.", "The 4f electrons of Nd are held in the core, so any band edge, level or trapping that they would bring is left out.", "The remaining notes are on the crystal's structure and ground state.", "The gap in r²SCAN is typically 20 to 30% too narrow, by our tests."], "caution": "Some of these results are doubtful; see the notes after them.", "values": {"host_band_gap_eV": 2.85, "stable_charges": [1, 0], "transition_levels": [{"charges": "+1/0", "above_valence_band_eV": 2.64, "below_conduction_band_eV": 0.21}], "formation_energy_with_fermi_level_at_valence_band_top_eV": {"+1": -1.57, "0": 1.06, "-1": 4.14, "-2": 7.45}, "formation_energy_with_fermi_level_in_mid_gap_eV": -0.15, "growth_for_these_energies": {"favours_the_defect": "most", "chemical_potentials_from_elements_at_0_K_eV": {"Nd": -1.62, "Ca": -0.63}, "in_equilibrium_with": ["the phases into which the crystal would decompose, in its place", "solid Ca₂NF from the Materials Project", "solid Sr₂NF (structure by analogy)", "solid SrF₂ from the Materials Project", "solid NdN from the Materials Project", "solid Sr₂N from the Materials Project"]}, "unpaired_electrons_outside_4f_shells": {"+1": 0, "0": 1}, "capture_of_a_carrier": {"charge_before": 0, "captures": "hole", "zero_phonon_line_eV": 2.64, "relaxation_energy_eV": 0.82, "mean_phonon_energy_meV": 39, "huang_rhys_factor": 21.2, "classical_barrier_to_nonradiative_capture_eV": 1.01, "emission_peak_if_radiative_eV": 1.82, "emission_width_at_300_K_eV": 0.53}}, "structure": {"cell": {"a": 3.644, "c": 17.791}, "sites": [["Sr", "3a", 0, 0, 0], ["Ca", "3a", 0, 0, 0.4805], ["N", "3a", 0, 0, 0.7462], ["F", "3a", 0, 0, 0.2378]], "relaxed_in": "r²SCAN", "starting_structure": "a calculated one from the Open Quantum Materials Database"}, "ground_state": {"method": "r²SCAN", "program": "our DFT code", "energy_above_hull_meV_per_atom": 21, "magnetic_order": "none"}, "notes_on_the_results": {"notes": ["Aligned by the mean electrostatic potential, HSE06's valence-band top lies 0.52 eV below r²SCAN's, and its conduction-band bottom 0.12 eV above r²SCAN's, whose gap is 2.21 eV with the supercell's settings. Unless it is said below, a deep level stays put while those edges move, so its depth changes by that edge's shift.", "No negative state was found to be stable in the gap (though the crossing (0/−1) lies only 0.22 eV inside the conduction band).", "At a charge of +1, it has 3 N at 2.34 Å and 3 F at 2.71 Å, where Ca had 3 N at 2.42 Å and 3 F at 2.65 Å. At a charge of 0, with one unpaired electron and 42% of the atoms' spin on one Nd, it has 3 N at 2.37 Å and 2 F at 2.87 Å, where Ca had 3 N at 2.42 Å and 3 F at 2.65 Å (of which 1 F is now 2.89 Å away).", "These energies put the crystal 21 meV per atom above its competing phases of other formulas, which is within the functional's error, so it is taken as level with them, which narrows the chemical potentials' range or fixes them.", "At a charge of 0 the defect can capture a hole from the valence-band top, which frees 2.64 eV. The atoms then move, by 2.6 amu^½ Å in mass-weighted distance, and give 0.82 eV to phonons, so the emission peaks at 1.82 eV. Of that relaxation, 0.36 eV is the correction for the cell's size, mostly for the ions' polarisation beyond it. The motion and its forces are only those within the cell. By the forces that set off that motion, the phonons' mean energy is 39 meV, and so the Huang–Rhys factor is 21. That makes the band 0.42 eV wide at half its height in the cold, and 0.53 eV at 300 K. The two states' parabolas cross 1.0 eV up, which is the classical barrier to capture without light. Any error in HSE06's gap passes into these energies. Stiff modes rule the phonons' mean energy, so the Huang–Rhys factor is a lower bound. This isn't the light of a transition within Nd's own d or f shells, which wasn't calculated. The hole is taken from its band's edge, though by this method it first traps itself in this crystal, by 0.49 eV, which would lower the zero-phonon line by as much. In our tests in GaN, this method's emission peaks were 0.15 to 0.9 eV too low.", "With the Fermi level at the valence-band top, the formation energy is 11.43 eV at a charge of −3. By these runs that charge is never stable, and in a larger cell the defect may not keep it.", "F₂ and N₂ are taken as no richer than at 1000 K and 1 bar, and all else is at 0 K. With the Fermi level less than 1.57 eV above the valence-band top its energy is below zero, so it would form until it had pushed the Fermi level back.", "Only the nearest neighbours are listed, so longer bonds may be left out. HSE06 often makes so wide a gap too narrow, by a few tenths of an eV or, in the widest, by over 2 eV, so levels may lie further from one edge or both than is given, and one just inside the true gap may be missed. The edges' error also passes into the formation energies of charged states, and of those with a shallow or localised carrier."]}, "run_times": {"this_property": ["Our DFT code, r²SCAN single point (4 atoms, 196 k-points): 6 s on 4 vCPUs (Intel Xeon).", "Our DFT code, HSE06 single point with band energies (4 atoms, 196 k-points, bands at 2 k-points): 16 s on 16 vCPUs (AMD EPYC).", "Our DFT code, r²SCAN single point with band energies (4 atoms, 256 k-points, bands at 4 k-points): 6 s on 4 vCPUs (Intel Xeon).", "Our DFT code, r²SCAN DFPT Γ-point phonons, permittivity and Born charges with their ground state (4 atoms, 242 k-points, further k-points of its own for the field's response): 27 s on 4 vCPUs (Intel Xeon).", "pydefect, finite-size charge corrections, 25 runs: 1 to 3 s each on 4 vCPUs, summing to 38 s.", "Its runs, timed or not, include those on the perfect crystal, and any on an element, but not those behind its hull of competing phases."]}}